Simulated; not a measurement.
{"formula": "WSeS", "space_group": "P-3m1", "property": "surface energy and band edges", "of": {"face": "(0 0 0 1)", "termination": "S, with W at 1.54 Å, S at 3.08 Å and Se at 6.26 Å beneath it as cut"}, "method": {"name": "r²SCAN+rVV10 on a slab, with HSE06 for the band edges that are marked so", "program": "dft", "known_error": "In our tests on ten faces, ionisation energies were on average 0.4 eV off in HSE06 and 0.8 in r²SCAN, and up to 1.1 and 1.7 too low (MgO), and seven faces' affinities 0.3 and 0.4 eV off on average, and up to 0.9 and 1.2; the surface energy is untested."}, "notes": ["Layers, chains or molecules can stay where the learned potential left them, with forces under the limit, so the outer atoms' moves are unsure.", "The cut breaks no bond between nearest neighbours.", "The slab is bare and stoichiometric. A learned potential (PET-OMat) chose its cut and starting positions, from which r²SCAN+rVV10 relaxed it, with its middle held. A reconstruction may have been missed.", "The remaining notes are on the crystal's structure and ground state.", "With spin–orbit coupling a gap in r²SCAN+rVV10 is usually too narrow, so it needn't be nearer the real one than the gap without."], "caution": "The crystal's structure or ground state is in some doubt; see the notes after the results.", "values": {"surface_energy_J_per_m2": 0.19, "cleavage_energy_meV_per_A2": 23.9, "ionisation_energy_eV": 5.2, "electron_affinity_eV": 4.36, "ionisation_energy_hse06_eV": 5.36, "electron_affinity_hse06_eV": 4.18, "gap_at_face_eV": 0.85, "tensile_surface_stress_averaged_over_directions_N_per_m": 0.0, "outer_atoms_move_out_from_slab_middle_A": {"S": 0.0}}, "structure": {"cell": {"a": 3.232, "c": 25.659}, "sites": [["W", "2d", "1/3", "2/3", 0.1207], ["W", "2d", "1/3", "2/3", 0.6293], ["Se", "2d", "1/3", "2/3", 0.3048], ["Se", "2d", "1/3", "2/3", 0.4365], ["S", "2d", "1/3", "2/3", 0.8191], ["S", "2d", "1/3", "2/3", 0.9393]], "relaxed_in": "r²SCAN+rVV10", "starting_structure": "a calculated one from the Alexandria database", "slab": {"atoms": 24, "thickness_A": 51.3, "surface_cell": {"a": 3.23, "b": 3.23, "gamma": 120.0}}}, "ground_state": {"method": "r²SCAN+rVV10", "program": "dft", "energy_above_hull_meV_per_atom": 13, "magnetic_order": "none"}, "notes_on_the_results": {"notes": ["The values leave out spin–orbit coupling, which takes the crystal's gap from 0.85 to 0.74 eV, and can move both band edges.", "Another cut of this face gives 0.21 J/m².", "The remaining notes are on the crystal's structure and ground state.", "At its size, the gap in r²SCAN+rVV10 is typically 20 to 40% too narrow, by our tests, and can be under half the real one."]}, "run_times": {"this_property": ["The learned potential PET-OMat, first guess at the structure, which DFT may not use (12 atoms): 13 s on 4 vCPUs (Intel Xeon).", "The learned potential PET-OMat, screening and relaxations of candidate slabs (at most 128 atoms, 15 faces): 6.9 min on 16 vCPUs (AMD EPYC).", "r²SCAN+rVV10 relaxation in a fixed cell, 4 runs (49 k-points, cell with vacuum): from 5 s (12 atoms, 3 steps) to 11 s (24 atoms, 2 steps) on 16 vCPUs (AMD EPYC), summing to 32 s.", "r²SCAN+rVV10 single point, 5 runs (12 atoms): from 7 s (25 k-points, cell with vacuum) to 13 s (81 k-points, cell with vacuum) on 4 vCPUs (AMD EPYC), summing to 51 s.", "r²SCAN+rVV10 single point, 2 runs (24 atoms, 81 k-points, cell with vacuum): 11 to 14 s each on 16 vCPUs (AMD EPYC).", "r²SCAN+rVV10 single point with band energies, 2 runs (24 atoms, 81 k-points, bands at 19 k-points, cell with vacuum): 14 to 16 s each on 16 vCPUs (AMD EPYC).", "r²SCAN+rVV10 single point with band energies (12 atoms, 144 k-points, bands at 1 k-point): 12 s on 4 vCPUs (AMD EPYC).", "HSE06 single point with band energies (12 atoms, 144 k-points, bands at 1 k-point): 57 s on 16 vCPUs (AMD EPYC).", "HSE06 single point, 3 runs (12 atoms): from 23 s (25 k-points, cell with vacuum) to 82 s (144 k-points) on 16 vCPUs (AMD EPYC), summing to 2.1 min.", "Together these used 3.1 vCPU-hours.", "These runs were for 2 cuts of its faces together."]}}